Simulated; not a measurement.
{"formula": "HoHSe", "space_group": "P-6m2", "property": "electronic permittivity and Born charges", "method": {"name": "HSE06 perturbation theory, with the ions held, on the structure from r²SCAN", "program": "our DFT code", "known_error": "In our tests of HSE06 on 19 crystals without moments, the electronic permittivity was typically 2% from the measured one, and at worst 35% too low, but no tested crystal had 4f in the core."}, "notes": ["The indices and the reflectance, at normal incidence, hold well below the gap and above the vibrations, and the polarisability is by Clausius and Mossotti's relation. A single permittivity is a mean over directions, and the single index and the reflectance follow from the mean electronic permittivity. The principal indices are listed lowest first, and the birefringence is their spread.", "Tensors have x along a and y in the plane of a and b, and a Born tensor is that of the atom at its site's listed position, with a row for each direction of the field.", "The structure's stability wasn't tested in HSE06.", "The remaining notes are on the crystal's structure and ground state.", "Ho is calculated as trivalent, with its 4f electrons held in the core, so their moment and levels are left out. Its PAW file is pslibrary's, regenerated with an added f projector that was set by agreement with VASP.", "The gap in r²SCAN is usually too narrow, but the 4f levels that are left out, above all Pr's and Tb's, can really lie inside a wide gap, and make the real one narrower still."], "caution": "The crystal's structure or ground state is in some doubt; see the notes after the results.", "structure": {"cell": {"a": 3.803, "c": 3.885}, "sites": [["Ho", "1a", 0, 0, 0], ["H", "1c", "1/3", "2/3", 0], ["Se", "1f", "2/3", "1/3", 0.5]], "relaxed_in": "r²SCAN", "starting_structure": "a calculated one from the Materials Project"}, "values": {"electronic_permittivity": 7.7, "refractive_index": 2.77, "principal_refractive_indices": [2.773, 2.773, 2.779], "birefringence": 0.007, "reflectance_below_the_gap": 0.221, "electronic_polarisability_Å3_per_formula_unit": 8.03, "electronic_permittivity_tensor": [[7.69, 0, 0], [0, 7.69, 0], [0, 0, 7.72]], "born_charges_e": [{"site": "Ho", "mean": 3.31, "tensor": [[3.28, 0, 0], [0, 3.28, 0], [0, 0, 3.38]]}, {"site": "H", "mean": -1.18, "tensor": [[-1.43, 0, 0], [0, -1.43, 0], [0, 0, -0.67]]}, {"site": "Se", "mean": -2.13, "tensor": [[-1.85, 0, 0], [0, -1.85, 0], [0, 0, -2.7]]}]}, "ground_state": {"method": "r²SCAN", "program": "our DFT code", "energy_above_hull_meV_per_atom": 0, "magnetic_order_without_4f_moments": "none"}, "notes_on_the_results": {"notes": ["The remaining notes are on the crystal's structure and ground state.", "Learned potentials relaxed some other structures of this formula and put them higher, and DFT didn't calculate them, so one may still be lower."]}, "run_times": {"this_property": ["Our DFT code, HSE06 single point (3 atoms, 5×5×5 k-mesh): 10 s on 16 vCPUs (AMD EPYC).", "Our DFT code, HSE06 DFPT permittivity and Born charges with their ground state (3 atoms, 5×5×5 k-mesh, 800-point k-mesh for the field's response in a reduced basis, 1,440-point k-mesh for the sum of the electric susceptibility, 48-point k-mesh for the exact exchange in that response): 2.9 min on 16 vCPUs (AMD EPYC).", "Together these used 49 vCPU-minutes."]}}